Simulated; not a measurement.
{"series": "Core levels of the products of the adsorption of MeOH on the bare nonpolar faces of hexagonal semiconductors", "what_changes": "the compound", "about": "These values are gathered from the members' own records, and the series may have further members that aren't given here. A pair of members is compared in the methods that have both. The methods disagree on it if two put it in opposite orders, each by more than any stated margin, and it's otherwise too close to tell if one is within that margin. Signs are counted likewise. A percentage is null where the mean size is within the margin. Agreement between methods doesn't show that they're right.", "quantities": [{"quantity": "O 1s binding energy from the clean face's vacuum level, in eV", "methods_and_checks": ["Plane-wave PAW DFT in VASP 6.6.1, as the difference of total energies with and without a core hole, corrected on a surface for the hole's periodic images. Each functional takes the same structure, which r²SCAN+rVV10 in our DFT code relaxed, mostly from a learned potential's proposal. Each element's binding energies are tied to one measured line, so the functionals' agreement on their size shows little, and it's their changes between members that test them. The runs have a frozen core, and on our test molecules r²SCAN's 2p shifts of Al, Si, P and S were on average 6 to 7% larger than all-electron PySCF's, by up to 0.6 eV, and some metals' were off by as large a share or more. A small shift whose initial- and final-state parts nearly cancel can be off by a larger one. A member with unlike atoms of an element gives the sort that its note names. Unless the quantity names an element, that atom can be of another element from one member to the next, as the one that binds comes first. Outside metals each face has its own zero, its vacuum level, so a change of binding energy between faces includes that of their potentials, and spectra wouldn't show it as it stands. Members can differ in their site and coverage, and their own records have the known errors."], "members": [{"member": "bare 4H-SiC(11-20)", "note": "1s of O in CH3O, bonded to C, and to Si of the surface", "r²SCAN": 536.65, "HSE06": 536.57, "PBEsol": 536.77}, {"member": "bare AlN(10-10)", "note": "1s of O in CH3O, bonded to C, and to Al of the surface; its sort is unchecked against measurements", "r²SCAN": 535.44, "HSE06": 535.36, "PBEsol": 535.58}, {"member": "bare GaN(10-10)", "note": "1s of O in CH3O, bonded to C, and to Ga of the surface; its sort is unchecked against measurements", "r²SCAN": 535.36, "HSE06": 535.29, "PBEsol": 535.53}], "agreement": {"margin": 0.1, "all methods": {"on_each_member's_sign": {"agree": 3, "disagree": 0}, "on_each_pair's_order": {"agree": 2, "disagree": 0, "too_close_to_tell": 1}}, "HSE06 against r²SCAN": {"on_each_member's_sign": {"agree": 3, "disagree": 0}, "on_each_pair's_order": {"agree": 2, "disagree": 0, "too_close_to_tell": 1}, "mean_difference": -0.0767, "mean_absolute_difference_as_percent_of_the_mean_size": 0.0, "mean_absolute_difference_in_changes_between_members_as_percent_of_their_mean_size": 0.8}, "PBEsol against r²SCAN": {"on_each_member's_sign": {"agree": 3, "disagree": 0}, "on_each_pair's_order": {"agree": 2, "disagree": 0, "too_close_to_tell": 1}, "mean_difference": 0.143, "mean_absolute_difference_as_percent_of_the_mean_size": 0.0, "mean_absolute_difference_in_changes_between_members_as_percent_of_their_mean_size": 3.9}}}, {"quantity": "shift from free MeOH's O bonded to H and C, in eV", "methods_and_checks": ["Plane-wave PAW DFT in VASP 6.6.1, as the difference of total energies with and without a core hole, corrected on a surface for the hole's periodic images. Each functional takes the same structure, which r²SCAN+rVV10 in our DFT code relaxed, mostly from a learned potential's proposal. Each element's binding energies are tied to one measured line, so the functionals' agreement on their size shows little, and it's their changes between members that test them. The runs have a frozen core, and on our test molecules r²SCAN's 2p shifts of Al, Si, P and S were on average 6 to 7% larger than all-electron PySCF's, by up to 0.6 eV, and some metals' were off by as large a share or more. A small shift whose initial- and final-state parts nearly cancel can be off by a larger one. A member with unlike atoms of an element gives the sort that its note names. Unless the quantity names an element, that atom can be of another element from one member to the next, as the one that binds comes first. Outside metals each face has its own zero, its vacuum level, so a change of binding energy between faces includes that of their potentials, and spectra wouldn't show it as it stands. Members can differ in their site and coverage, and their own records have the known errors."], "members": [{"member": "bare 4H-SiC(11-20)", "note": "1s of O in CH3O, bonded to C, and to Si of the surface; counted from free MeOH's O bonded to H and C", "r²SCAN": -2.46, "HSE06": -2.53, "PBEsol": -2.41}, {"member": "bare AlN(10-10)", "note": "1s of O in CH3O, bonded to C, and to Al of the surface; counted from free MeOH's O bonded to H and C; its sort is unchecked against measurements", "r²SCAN": -3.66, "HSE06": -3.74, "PBEsol": -3.6}, {"member": "bare GaN(10-10)", "note": "1s of O in CH3O, bonded to C, and to Ga of the surface; counted from free MeOH's O bonded to H and C; its sort is unchecked against measurements", "r²SCAN": -3.74, "HSE06": -3.81, "PBEsol": -3.65}], "agreement": {"margin": 0.1, "all methods": {"on_each_member's_sign": {"agree": 3, "disagree": 0}, "on_each_pair's_order": {"agree": 2, "disagree": 0, "too_close_to_tell": 1}}, "HSE06 against r²SCAN": {"on_each_member's_sign": {"agree": 3, "disagree": 0}, "on_each_pair's_order": {"agree": 2, "disagree": 0, "too_close_to_tell": 1}, "mean_difference": -0.0733, "mean_absolute_difference_as_percent_of_the_mean_size": 2.2, "mean_absolute_difference_in_changes_between_members_as_percent_of_their_mean_size": 0.8}, "PBEsol against r²SCAN": {"on_each_member's_sign": {"agree": 3, "disagree": 0}, "on_each_pair's_order": {"agree": 2, "disagree": 0, "too_close_to_tell": 1}, "mean_difference": 0.0667, "mean_absolute_difference_as_percent_of_the_mean_size": 2.0, "mean_absolute_difference_in_changes_between_members_as_percent_of_their_mean_size": 3.1}}}, {"quantity": "C 1s binding energy from the clean face's vacuum level, in eV", "methods_and_checks": ["Plane-wave PAW DFT in VASP 6.6.1, as the difference of total energies with and without a core hole, corrected on a surface for the hole's periodic images. Each functional takes the same structure, which r²SCAN+rVV10 in our DFT code relaxed, mostly from a learned potential's proposal. Each element's binding energies are tied to one measured line, so the functionals' agreement on their size shows little, and it's their changes between members that test them. The runs have a frozen core, and on our test molecules r²SCAN's 2p shifts of Al, Si, P and S were on average 6 to 7% larger than all-electron PySCF's, by up to 0.6 eV, and some metals' were off by as large a share or more. A small shift whose initial- and final-state parts nearly cancel can be off by a larger one. A member with unlike atoms of an element gives the sort that its note names. Unless the quantity names an element, that atom can be of another element from one member to the next, as the one that binds comes first. Outside metals each face has its own zero, its vacuum level, so a change of binding energy between faces includes that of their potentials, and spectra wouldn't show it as it stands. Members can differ in their site and coverage, and their own records have the known errors."], "members": [{"member": "bare 4H-SiC(11-20)", "note": "1s of C in CH3O, bonded to 3 H and O", "r²SCAN": 291.08, "HSE06": 291.08, "PBEsol": 291.03}, {"member": "bare AlN(10-10)", "note": "1s of C in CH3O, bonded to 3 H and O; its sort is unchecked against measurements", "r²SCAN": 290.41, "HSE06": 290.4, "PBEsol": 290.38}, {"member": "bare GaN(10-10)", "note": "1s of C in CH3O, bonded to 3 H and O; its sort is unchecked against measurements", "r²SCAN": 290.25, "HSE06": 290.23, "PBEsol": 290.23}], "agreement": {"margin": 0.1, "all methods": {"on_each_member's_sign": {"agree": 3, "disagree": 0}, "on_each_pair's_order": {"agree": 3, "disagree": 0}}, "HSE06 against r²SCAN": {"on_each_member's_sign": {"agree": 3, "disagree": 0}, "on_each_pair's_order": {"agree": 3, "disagree": 0}, "mean_difference": -0.01, "mean_absolute_difference_as_percent_of_the_mean_size": 0.0, "mean_absolute_difference_in_changes_between_members_as_percent_of_their_mean_size": 2.4}, "PBEsol against r²SCAN": {"on_each_member's_sign": {"agree": 3, "disagree": 0}, "on_each_pair's_order": {"agree": 3, "disagree": 0}, "mean_difference": -0.0333, "mean_absolute_difference_as_percent_of_the_mean_size": 0.0, "mean_absolute_difference_in_changes_between_members_as_percent_of_their_mean_size": 3.6}}}, {"quantity": "shift from free MeOH's C bonded to 3 H and O, in eV", "methods_and_checks": ["Plane-wave PAW DFT in VASP 6.6.1, as the difference of total energies with and without a core hole, corrected on a surface for the hole's periodic images. Each functional takes the same structure, which r²SCAN+rVV10 in our DFT code relaxed, mostly from a learned potential's proposal. Each element's binding energies are tied to one measured line, so the functionals' agreement on their size shows little, and it's their changes between members that test them. The runs have a frozen core, and on our test molecules r²SCAN's 2p shifts of Al, Si, P and S were on average 6 to 7% larger than all-electron PySCF's, by up to 0.6 eV, and some metals' were off by as large a share or more. A small shift whose initial- and final-state parts nearly cancel can be off by a larger one. A member with unlike atoms of an element gives the sort that its note names. Unless the quantity names an element, that atom can be of another element from one member to the next, as the one that binds comes first. Outside metals each face has its own zero, its vacuum level, so a change of binding energy between faces includes that of their potentials, and spectra wouldn't show it as it stands. Members can differ in their site and coverage, and their own records have the known errors."], "members": [{"member": "bare 4H-SiC(11-20)", "note": "1s of C in CH3O, bonded to 3 H and O; counted from free MeOH's C bonded to 3 H and O", "r²SCAN": -1.42, "HSE06": -1.45, "PBEsol": -1.45}, {"member": "bare AlN(10-10)", "note": "1s of C in CH3O, bonded to 3 H and O; counted from free MeOH's C bonded to 3 H and O; its sort is unchecked against measurements", "r²SCAN": -2.09, "HSE06": -2.12, "PBEsol": -2.1}, {"member": "bare GaN(10-10)", "note": "1s of C in CH3O, bonded to 3 H and O; counted from free MeOH's C bonded to 3 H and O; its sort is unchecked against measurements", "r²SCAN": -2.25, "HSE06": -2.29, "PBEsol": -2.25}], "agreement": {"margin": 0.1, "all methods": {"on_each_member's_sign": {"agree": 3, "disagree": 0}, "on_each_pair's_order": {"agree": 3, "disagree": 0}}, "HSE06 against r²SCAN": {"on_each_member's_sign": {"agree": 3, "disagree": 0}, "on_each_pair's_order": {"agree": 3, "disagree": 0}, "mean_difference": -0.0333, "mean_absolute_difference_as_percent_of_the_mean_size": 1.7, "mean_absolute_difference_in_changes_between_members_as_percent_of_their_mean_size": 1.2}, "PBEsol against r²SCAN": {"on_each_member's_sign": {"agree": 3, "disagree": 0}, "on_each_pair's_order": {"agree": 3, "disagree": 0}, "mean_difference": -0.0133, "mean_absolute_difference_as_percent_of_the_mean_size": 0.7, "mean_absolute_difference_in_changes_between_members_as_percent_of_their_mean_size": 3.6}}}, {"quantity": "shift from the substrate's own line, of a surface atom that the species has changed, in eV", "methods_and_checks": ["Plane-wave PAW DFT in VASP 6.6.1, as the difference of total energies with and without a core hole, corrected on a surface for the hole's periodic images. Each functional takes the same structure, which r²SCAN+rVV10 in our DFT code relaxed, mostly from a learned potential's proposal. Each element's binding energies are tied to one measured line, so the functionals' agreement on their size shows little, and it's their changes between members that test them. The runs have a frozen core, and on our test molecules r²SCAN's 2p shifts of Al, Si, P and S were on average 6 to 7% larger than all-electron PySCF's, by up to 0.6 eV, and some metals' were off by as large a share or more. A small shift whose initial- and final-state parts nearly cancel can be off by a larger one. A member with unlike atoms of an element gives the sort that its note names. Unless the quantity names an element, that atom can be of another element from one member to the next, as the one that binds comes first. Outside metals each face has its own zero, its vacuum level, so a change of binding energy between faces includes that of their potentials, and spectra wouldn't show it as it stands. Members can differ in their site and coverage, and their own records have the known errors."], "members": [{"member": "bare 4H-SiC(11-20)", "note": "2p3/2 of surface Si bonded to 3 C, and to O of the species", "r²SCAN": -0.18, "HSE06": -0.2, "PBEsol": -0.2}, {"member": "bare AlN(10-10)", "note": "2p3/2 of surface Al bonded to 3 N, and to O of the species; its sort is unchecked against measurements", "r²SCAN": 0.31, "HSE06": 0.34, "PBEsol": 0.28}, {"member": "bare GaN(10-10)", "note": "2p3/2 of surface Ga bonded to 3 N, and to O of the species; its sort is unchecked against measurements", "r²SCAN": 0.13, "HSE06": 0.18, "PBEsol": 0.11}], "agreement": {"margin": 0.1, "all methods": {"on_each_member's_sign": {"agree": 3, "disagree": 0}, "on_each_pair's_order": {"agree": 3, "disagree": 0}}, "HSE06 against r²SCAN": {"on_each_member's_sign": {"agree": 3, "disagree": 0}, "on_each_pair's_order": {"agree": 3, "disagree": 0}, "mean_difference": 0.02, "mean_absolute_difference_as_percent_of_the_mean_size": 16.1, "mean_absolute_difference_in_changes_between_members_as_percent_of_their_mean_size": 14.3}, "PBEsol against r²SCAN": {"on_each_member's_sign": {"agree": 3, "disagree": 0}, "on_each_pair's_order": {"agree": 3, "disagree": 0}, "mean_difference": -0.0233, "mean_absolute_difference_as_percent_of_the_mean_size": 11.3, "mean_absolute_difference_in_changes_between_members_as_percent_of_their_mean_size": 2.0}}}]}